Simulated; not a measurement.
{"formula": "Ca2Au5Ga4", "space_group": "Fmmm", "property": "plasma frequency and Fermi velocity", "method": {"name": "r²SCAN", "program": "The DFT code and BoltzTraP2 26.3.1", "known_error": "In our tests on 28 metals, its plasma frequencies missed the measured ones by 13% in the median and were mostly too high, most of all in the magnets Fe and FeSn, at 1.7 and 2.6 times the measured."}, "notes": ["BoltzTraP2 interpolated the bands from 1066 irreducible k-points. The sums over the Fermi surface are at 300 K, without spin–orbit coupling. The plasma frequency is Drude's, unscreened. All electrons are taken to have one mean free path λ, which isn't calculated. Correlations that make electrons heavier are left out."], "structure": {"cell": {"a": 5.92, "b": 9.854, "c": 15.599}, "sites": [["Ca", "8i", 0, 0, 0.3613], ["Au", "4a", 0, 0, 0], ["Au", "8e", 0.25, 0.25, 0], ["Au", "8f", 0.25, 0.25, 0.25], ["Ga", "16m", 0, 0.1493, 0.1326]], "relaxed_in": "r²SCAN", "starting_structure": "a calculated one from the Alexandria database"}, "values": {"plasma_frequency_eV": 4.41, "rms_fermi_velocity_1e5_m_per_s": 6.7, "resistivity_times_mean_free_path_1e-16_ohm_m2": 18.1, "lowest_plasma_frequency_eV": 3.8, "highest_plasma_frequency_eV": 5.1, "resistivity_times_mean_free_path_along_best_axis_1e-16_ohm_m2": 14.5, "resistivity_times_mean_free_path_along_worst_axis_1e-16_ohm_m2": 22.0}, "ground_state": {"method": "r²SCAN", "program": "dft", "energy_above_hull_meV_per_atom": 106, "magnetic_order": "none"}, "notes_on_the_results": {"notes": ["The plasma frequency is 5.10 eV along c, 4.23 along a and 3.80 along b, with a root mean square of 4.41. On their own k-mesh, these sums have 0.34 states per eV and atom at the Fermi level.", "The resistivity times λ is 14.5 × 10⁻¹⁶ Ω m² along c, 19.3 along a and 22.0 along b, with a harmonic mean of 18.1."]}, "run_times": {"this_property": ["r²SCAN single point with band energies, 7 runs (11 atoms, 245 k-points): from 8 s (bands at 66 k-points) to 74 s (bands at 1,066 k-points) on 16 vCPUs, summing to 5.5 min.", "BoltzTraP2, band interpolation and Boltzmann transport, 4 runs (11 atoms, 6 bands): from 7 s (66 irreducible k-points) to 13 s (1,066 irreducible k-points) on 4 vCPUs (AMD EPYC), summing to 39 s.", "Together these used 91 vCPU-minutes."]}}